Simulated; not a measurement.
{"formula": "AgF3", "space_group": "P6_122", "property": "refractive index and optical absorption", "method": {"name": "r²SCAN by independent particles, moved to HSE06's gap, without excitons, local fields, phonons or spin–orbit coupling", "program": "dft", "known_error": "In our tests on 54 crystals with direct gaps over 1.2 eV, it missed the refractive index measured below the gap by 3% on average, while Abbe numbers were about a quarter too high, and absorption near the edge was often only half the measured."}, "notes": ["The onsets share the error of HSE06's gap. In our one test on a compound with trivalent Cu, Ag or Au, the mixed-valent AgO, HSE06's gap was a few tenths of an eV narrower than the measured one, though it often overstates other metals' gaps between d levels.", "The remaining notes are on the crystal's structure and ground state.", "In our tests on oxides and fluorides of Cu or Ag that is beyond divalent, the gap in r²SCAN was typically 45 to 65% narrower than HSE06's, which may itself be too wide."], "caution": "Some of these results are doubtful; see the notes after them.", "structure": {"cell": {"a": 5.032, "c": 15.417}, "sites": [["Ag", "6b", 0.2792, 0.5584, 0.25], ["F", "6a", 0.2316, 0, 0], ["F", "12c", 0.1315, 0.4615, 0.6634]], "relaxed_in": "r²SCAN", "starting_structure": "a calculated one from the Materials Project"}, "values": {"refractive_index_at_long_wavelengths": 2.26, "electronic_permittivity": 5.09, "refractive_index_at_589_nm": 2.84, "refractive_index_at_589_nm_by_polarisation": {"across c": 2.58, "along c": 3.3}, "birefringence_at_long_wavelengths": 0.347, "birefringence_at_589_nm": 0.713, "abbe_number": null, "onset_of_direct_absorption_at_1_per_μm_eV": 2.29, "onset_above_band_gap_eV": 0.24, "onset_of_direct_absorption_at_10_per_μm_eV": 2.35, "direct_absorption_at_589_nm_per_μm": 0, "efficiency_of_an_ideal_solar_cell_0.5_μm_thick_by_direct_absorption_percent": 14.6}, "ground_state": {"method": "r²SCAN", "program": "dft", "energy_above_hull_meV_per_atom": 0, "magnetic_order": "none"}, "notes_on_the_results": {"notes": ["Every transition is moved up by 1.42 eV, which makes the least direct gap 2.29 eV, as in HSE06. The band gap in HSE06 is 2.05 eV, and without phonons nothing is absorbed between the two.", "The transition across r²SCAN's least direct gap, at M, is weak: its Kane energy 2|p|²/m is 0.22 eV, as a mean over polarisations (0.00 across c and 0.65 along c). No transition at that point up to 3.0 eV higher has a mean Kane energy of 1 eV. But absorption is strong just above that gap, so the transition across the least direct gap doesn't describe the edge.", "The polarisations' onsets lie close together: their spread, from where one reaches 1 per μm to where all do, is 0.07 eV.", "Up to 9 eV, the mean ε₂, smoothed, has 5 peaks, of which the lowest in energy and the most prominent are 7.6 at 2.5 eV, 6.3 at 3.1 eV, 5.0 at 4.2 eV and 6.5 at 6.1 eV.", "The mean index rises by 0.3842 from 656 to 486 nm, for an Abbe number of 4.8, which doesn't count, since the crystal absorbs at or near those wavelengths.", "Sunlight (AM1.5G) offers 13.5 mA/cm² above the band gap of 2.05 eV, of which a film 500 nm thick on a mirror, with no reflection at its front, absorbs 9.1 by direct transitions. With only the radiative loss of a perfect absorber with that gap, a film's efficiency would be 14.6%. That is as uncertain as the absorption near the edge.", "The shift exceeds the gap that it corrects, so the strength of the absorption near the edge is uncertain.", "In hindsight, the test on AgO probably shows no error of HSE06's."]}, "run_times": {"this_property": ["HSE06 single point with band energies (24 atoms, 54 k-points, bands at 3 k-points): 94 s on 16 vCPUs (AMD EPYC).", "r²SCAN single point with independent-particle optics, 2 runs (24 atoms, 147 k-points): 44 s (1 k-point for the optics, 31 empty bands) and 15 min (73 empty bands) on 4 vCPUs (AMD EPYC).", "Together these used 88 vCPU-minutes."]}}